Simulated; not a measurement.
{"material": "amorphous Hf₄₈La₂₉Al₂₃ oxide", "nominal_atomic_percent": {"Al": 8.39, "Hf": 17.52, "La": 10.58, "O": 63.5}, "how_its_cells_were_made": "The learned potential PET-MAD-S 1.6 cooled 6 melts of about 99 atoms (starting temperature 4000 to 4500 K) at 88 to 99 K/ps, with its pressure corrected to DFT's, to 45% of their starting temperature, and then to 300 K in a few ps. VASP, in r²SCAN+rVV10 without spin, then relaxed each glass's atoms and volume at 0 K. Springs kept the hot anions from pairing. So fast a quench leaves more disorder than a real glass has, and the composition may really crystallise or unmix.", "cell": "Number 3 of 6. One cell's values scatter about the glass's.", "atoms_in_the_cell": {"Al": 8, "Hf": 17, "La": 10, "O": 61}, "structure": {"method": "A learned potential's quench, last relaxed in r²SCAN+rVV10 by our DFT code.", "cubic_cell_side_angstrom": 10.734, "positions_angstrom": {"Al": [[6.36, 5.31, 1.21], [5.3, 7.98, 3.05], [3.76, 5.81, 10.36], [1.96, 3.66, 0.91], [4.55, 3.68, 5.22], [7.12, 9.93, 8.73], [2.29, 0.59, 0.0], [5.52, 9.85, 6.01]], "Hf": [[8.27, 7.81, 6.88], [3.21, 10.19, 3.28], [2.51, 0.63, 6.97], [8.23, 4.48, 7.66], [0.3, 2.7, 9.09], [8.23, 9.3, 3.83], [8.15, 1.69, 10.1], [5.48, 10.28, 0.99], [0.56, 8.78, 6.0], [1.81, 2.39, 4.22], [10.59, 10.13, 9.03], [2.72, 5.2, 3.19], [6.16, 1.9, 6.8], [2.39, 3.92, 7.09], [5.17, 5.74, 7.78], [10.71, 5.62, 4.95], [3.25, 7.59, 5.49]], "La": [[8.47, 8.03, 0.32], [4.69, 2.57, 9.83], [10.23, 0.42, 1.78], [1.3, 7.91, 1.53], [6.66, 1.96, 3.0], [9.46, 4.56, 1.27], [9.59, 1.24, 5.78], [7.34, 5.5, 4.32], [3.88, 8.84, 8.9], [0.55, 6.39, 9.05]], "O": [[6.5, 0.49, 5.43], [1.97, 10.57, 1.69], [0.31, 8.41, 7.95], [8.68, 9.09, 8.54], [9.24, 4.57, 5.91], [5.07, 6.72, 9.48], [5.05, 4.6, 0.26], [3.96, 6.7, 3.76], [1.34, 3.56, 2.52], [8.01, 2.54, 6.85], [6.67, 9.2, 2.42], [9.4, 5.42, 3.44], [2.29, 2.29, 8.44], [9.24, 9.59, 5.66], [7.06, 4.12, 2.33], [4.75, 0.62, 2.6], [0.59, 1.19, 10.47], [9.83, 7.26, 5.64], [2.79, 5.25, 1.15], [3.75, 3.45, 3.71], [2.57, 7.22, 10.19], [1.13, 6.32, 3.32], [6.15, 3.85, 8.12], [8.43, 0.53, 3.52], [4.51, 7.49, 7.0], [0.07, 9.14, 10.72], [1.32, 2.27, 6.19], [6.22, 3.34, 5.08], [4.7, 9.07, 4.58], [0.56, 10.68, 6.78], [2.61, 9.22, 6.61], [9.01, 6.35, 8.21], [6.97, 6.03, 6.84], [1.53, 6.78, 6.11], [6.27, 9.26, 10.12], [10.41, 6.59, 0.47], [9.0, 3.53, 9.36], [2.0, 10.46, 9.02], [1.69, 4.37, 5.01], [9.73, 1.24, 8.46], [4.01, 0.06, 10.48], [4.13, 8.81, 1.93], [7.74, 5.85, 0.31], [9.57, 8.81, 2.5], [6.58, 9.1, 7.24], [8.88, 2.25, 1.14], [0.2, 1.42, 3.82], [0.69, 4.03, 10.53], [0.59, 4.33, 7.81], [6.12, 6.58, 2.4], [2.89, 2.3, 0.45], [4.55, 0.11, 7.18], [6.36, 1.41, 0.51], [8.72, 10.62, 10.5], [2.88, 0.76, 4.79], [1.87, 8.84, 4.18], [6.74, 0.95, 8.61], [4.06, 2.59, 6.54], [4.0, 5.11, 6.1], [7.23, 7.87, 4.88], [3.37, 4.84, 8.77]]}}, "density": {"method": "The volume that VASP's r²SCAN+rVV10 gave after the learned potential's quench.", "known_error": "It was 4% from the measured density (root mean square) in 45 oxide glasses and dense films.", "g_per_cm3": 7.54}, "thermal_conductivity": {"method": "Calculated by the harmonic theory of Allen and Feldman, in r²SCAN+rVV10 without spin, by our plane-wave PAW DFT code. That relaxed the cell's atoms again at its volume, to 0.003 eV/Å, and found its force constants by perturbation theory, at 500 eV and Γ. They were interpolated to 4×4×4 wavevectors, with the long-ranged forces of the Born charges. A mode's diffusivity sums its couplings to the others by the heat flux, and we gave that sum's delta function a Gaussian's standard deviation of 1.2 meV, which is four spacings of the lower half of the modes. The modes have Bose–Einstein statistics, and the structure is frozen at every temperature. Anharmonicity, the long free paths of sound waves, any electrons' heat and a film's interfaces are left out.", "known_error": "It usually reads low, and it failed its check on films. For about 55 bulk oxide glasses at room temperature, it gave a median 0.8 of the measured value, and 0.65 to 1.1 for eight in ten. About a quarter of those were measured as diffusivities, which we multiplied by our own heat capacities. For 19 oxide and nitride films the median was 0.8 too, but that range was 0.5 to 1.6, and it predicted the changes between one laboratory's films no better than assuming none. In–Zn and In–Ga–Zn oxides read 0.45 to 0.75, and no oxide of Hf or Zr could be checked. Other temperatures are nearly unchecked, and the cold values can be much lower still, as Si₃N₄'s was at 100 K.", "at_300_k_w_per_m_k": 0.806, "along_x_y_and_z_at_300_k_w_per_m_k": [0.786, 0.86, 0.771], "by_temperature_w_per_m_k": {"100 K": 0.39, "150 K": 0.545, "200 K": 0.662, "250 K": 0.746, "300 K": 0.806, "400 K": 0.879, "500 K": 0.92, "600 K": 0.944}}, "dielectric_response": {"method": "Perturbation theory in r²SCAN+rVV10 by our DFT code, on a shifted 2×2×2 mesh, with the ions' part from the harmonic modes at Γ. One soft mode can dominate that part in a cell.", "known_error": "These weren't themselves checked against measurements. In 356 oxide cells both constants were a median 2% above those of a method in VASP, whose static constant erred by about 25% against measured oxides. That one was 1.6 to 1.8 times too high for five of nine films with much La or Zr, and only 0.4 to 0.6 of the four highest measured constants, those of Nb₂O₅, SrTa₂O₆, LaLuO₃ and a bismuth borate.", "electronic_dielectric_constant": 4.1, "static_dielectric_constant": 18.8, "mean_born_charges_e": {"Al": 2.91, "Hf": 4.79, "La": 4.18, "O": -2.4}}, "run_times": ["r²SCAN+rVV10 relaxation, perturbation theory with a field and Allen–Feldman sums in our DFT code (96 atoms): 637 s on 16 vCPUs (AMD EPYC)."]}